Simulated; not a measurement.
{"formula": "MgSiN2", "space_group": "Pna2_1", "property": "shifts of the vibrations at Γ with pressure", "method": {"name": "harmonic modes at Γ, from force constants by perturbation theory in r²SCAN, in cells with 2% less and more volume, with the shape and atoms relaxed", "program": "The DFT code, with our own scripts for the modes and their slopes", "known_error": "In our tests on 14 insulators without moments, half of 62 measured slopes, all under 10 cm⁻¹ per GPa, were met within 0.4, and nine in ten within 1.1."}, "notes": ["A Grüneisen parameter is −d ln ν/d ln V, and a slope is that times the frequency over the bulk modulus, both at zero pressure and 0 K.", "Polar modes are taken at their transverse frequencies.", "In our tests, two codes' Grüneisen parameters differed by up to 0.15 for lines above 170 cm⁻¹, and mostly by up to 0.4 for those from 90 to 150, and none under 90 was compared.", "The remaining notes are on the crystal's structure and ground state.", "The gap in r²SCAN is typically 20 to 30% too narrow, by our tests."], "caution": "The crystal's structure or ground state is in some doubt; see the notes after the results.", "values": {"highest_mode_slope_cm-1_per_GPa": 4.7, "highest_mode_gruneisen_parameter": 0.91, "least_gruneisen_parameter_of_modes_from_50_cm-1": 0.0, "modes": [{"frequency_cm-1": 223, "symmetry": "A2", "allowed_in": "Raman", "gruneisen_parameter": 0.01, "slope_cm-1_per_GPa": 0.0, "kinetic_energy_and_motion": "Mg 43%, N 34%, Si 23%"}, {"frequency_cm-1": 228, "symmetry": "B1", "allowed_in": "Raman and infrared", "gruneisen_parameter": 0.0, "slope_cm-1_per_GPa": 0.0, "kinetic_energy_and_motion": "Mg 49%, N 33%, Si 19%"}, {"frequency_cm-1": 504, "symmetry": "A1", "allowed_in": "Raman and infrared", "gruneisen_parameter": 1.41, "slope_cm-1_per_GPa": 3.8, "kinetic_energy_and_motion": "N 48%, Si 31%, Mg 20%"}, {"frequency_cm-1": 523, "symmetry": "A1", "allowed_in": "Raman and infrared", "gruneisen_parameter": 1.24, "slope_cm-1_per_GPa": 3.5, "kinetic_energy_and_motion": "N 72%, Mg 19%"}, {"frequency_cm-1": 536, "symmetry": "A1", "allowed_in": "Raman and infrared", "gruneisen_parameter": 0.8, "slope_cm-1_per_GPa": 2.3, "kinetic_energy_and_motion": "N 57%, Si 40%"}, {"frequency_cm-1": 626, "symmetry": "A1", "allowed_in": "Raman and infrared", "gruneisen_parameter": 1.24, "slope_cm-1_per_GPa": 4.2, "kinetic_energy_and_motion": "N 97%"}, {"frequency_cm-1": 712, "symmetry": "A1", "allowed_in": "Raman and infrared", "gruneisen_parameter": 1.18, "slope_cm-1_per_GPa": 4.5, "kinetic_energy_and_motion": "Si 51%, N 49%; stretches Si–N"}, {"frequency_cm-1": 838, "symmetry": "A1", "allowed_in": "Raman and infrared", "gruneisen_parameter": 1.25, "slope_cm-1_per_GPa": 5.6, "kinetic_energy_and_motion": "N 79%, Si 21%; stretches Si–N"}, {"frequency_cm-1": 907, "symmetry": "A1", "allowed_in": "Raman and infrared", "gruneisen_parameter": 1.08, "slope_cm-1_per_GPa": 5.3, "kinetic_energy_and_motion": "N 83%, Si 17%; stretches Si–N"}, {"frequency_cm-1": 968, "symmetry": "B1", "allowed_in": "Raman and infrared", "gruneisen_parameter": 0.91, "slope_cm-1_per_GPa": 4.7, "kinetic_energy_and_motion": "N 81%, Si 19%; stretches Si–N"}], "other_modes_as_cm-1_and_gruneisen_parameter": [[227, 0.09], [248, 1.4], [292, 0.8], [297, 0.14], [306, 0.48], [318, 1.56], [324, 0.27], [332, 1.83], [354, 1.09], [361, 1.09], [365, 0.74], [402, 1.45], [407, 0.9], [413, 1.23], [444, 1.21], [448, 2.12], [470, 1.86], [519, 1.23], [526, 1.46], [544, 0.69], [570, 1.0], [586, 0.73], [602, 0.93], [637, 0.81]], "bulk_modulus_GPa": 186, "percent_change_of_axes_for_1_percent_of_volume": {"a": 0.35, "b": 0.29, "c": 0.36}}, "measured": ["Measured: bulk modulus 184 GPa (powder)."], "structure": {"cell": {"a": 5.271, "b": 6.454, "c": 4.985}, "sites": [["Mg", "4a", 0.0846, 0.1228, 0], ["Si", "4a", 0.0701, 0.6255, 0.0124], ["N", "4a", 0.0484, 0.5953, 0.3594], ["N", "4a", 0.1094, 0.1557, 0.423]], "relaxed_in": "r²SCAN", "starting_structure": "a calculated one from the Materials Project"}, "ground_state": {"method": "r²SCAN", "program": "dft", "energy_above_hull_meV_per_atom": 0, "magnetic_order": "none"}, "notes_on_the_results": {"notes": ["11 more frequencies, from 647 to 926 cm⁻¹, aren't listed.", "A separate calculation of its harmonic spectrum, by frozen waves, found no imaginary mode at its own wavevectors.", "The remaining notes are on the crystal's structure and ground state.", "Learned potentials relaxed some other structures of this formula and put them higher, and DFT didn't calculate them, so one may still be lower."]}, "run_times": {"this_property": ["r²SCAN relaxation in a fixed cell, 6 runs (16 atoms, 240 k-points): from 9 s (2 steps) to 45 s (6 steps) on 16 vCPUs, summing to 2.5 min.", "r²SCAN DFPT Γ-point phonons with their ground state, 3 runs (16 atoms, 72 k-points): 93 s to 3.2 min each on 16 vCPUs (AMD EPYC), summing to 7.6 min.", "Together these used 2.7 vCPU-hours."]}}